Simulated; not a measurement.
{"formula": "Sr2OI2", "space_group": "Ibam", "property": "Bader charges", "method": {"name": "r²SCAN+rVV10, with Bader's analysis of the density", "program": "our DFT code", "known_error": "In our tests on over 100 crystals, our DFT code's and VASP's mean charges of an element differed by 0.01 e in the median, and by about 0.3 e at most, in perchlorates, where our DFT code's match a calculation with all the electrons."}, "notes": ["A Bader charge is not an oxidation state: in a salt it's usually smaller, and in an alloy it also counts how the atoms share the space.", "Our own script averages the atoms' charges, and gives any maximum of the density on a bond between two like atoms of a non-metal or metalloid to those atoms.", "The values leave out spin–orbit coupling.", "The remaining notes are on the crystal's structure and ground state.", "The gap in r²SCAN+rVV10 is typically 20 to 30% too narrow, by our tests.", "With spin–orbit coupling a gap in r²SCAN+rVV10 is usually too narrow, so it needn't be nearer the real one than the gap without."], "values": {"mean_charges_e": {"Sr": 1.56, "O": -1.49, "I": -0.81}, "mean_basin_volumes_Å3": {"Sr": 19.9, "O": 17.2, "I": 49.6}}, "structure": {"cell": {"a": 7.379, "b": 13.063, "c": 6.485}, "sites": [["Sr", "8j", 0.1719, 0.0902, 0], ["O", "4a", 0, 0, 0.25], ["I", "8j", 0.1513, 0.3493, 0]], "relaxed_in": "r²SCAN+rVV10", "starting_structure": "a measured one from the Crystallography Open Database"}, "ground_state": {"method": "r²SCAN+rVV10", "program": "our DFT code", "energy_above_hull_meV_per_atom": 0, "magnetic_order": "none"}, "run_times": {"this_property": ["Our DFT code, r²SCAN+rVV10 single point with Bader charges (10 atoms, 135 k-points): 25 s on 4 vCPUs (AMD EPYC)."]}}